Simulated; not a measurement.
{"formula": "SrLa2O4", "space_group": "Fd-3m", "property": "point defect", "of": {"defect": "Cr on La's site"}, "method": {"name": "r²SCAN supercell at one k-point, searched from several starting structures in PBEsol, relaxed in VASP, given its energies by single points in our DFT code, corrected for its size, and set against HSE06's band edges", "program": "VASP 6.6.1 for the supercells' structures, with our DFT code for their energies, our DFT code for the band edges and the permittivity, and pydefect 0.10.1 for the correction", "known_error": "Twenty-nine levels of Ti to Cu, nearly all in tetrahedral semiconductors, were 0.2 eV from measured ones on average, but both in gaps of over 3.5 eV were 0.8 too high; formation energies were 0.5 eV off for Schottky and Frenkel pairs, nearly all in halides, and a like calculation of neutral oxygen vacancies was 0.8 eV off. All those tests but the oxygen vacancies' had VASP's energies for the supercells, and not our DFT code's. The cells weren't relaxed again in our DFT code, which would usually change the energies only slightly. A capture's relaxation and emission peak are more sensitive to that."}, "notes": ["The remaining notes are on the crystal's structure and ground state.", "The gap in r²SCAN is typically 20 to 30% too narrow, by our tests."], "caution": "Some of these results are doubtful; see the notes after them.", "values": {"host_band_gap_eV": 5.14, "stable_charges": [3, 2, 1, 0, -1, -3], "transition_levels": [{"charges": "+3/+2", "above_valence_band_eV": 0.89, "below_conduction_band_eV": 4.25}, {"charges": "+2/+1", "above_valence_band_eV": 1.84, "below_conduction_band_eV": 3.3}, {"charges": "+1/0", "above_valence_band_eV": 2.25, "below_conduction_band_eV": 2.89}, {"charges": "0/-1", "above_valence_band_eV": 3.92, "below_conduction_band_eV": 1.22}, {"charges": "-1/-3", "above_valence_band_eV": 4.73, "below_conduction_band_eV": 0.42}], "formation_energy_with_fermi_level_at_valence_band_top_eV": {"+3": -2.81, "+2": -1.92, "+1": -0.08, "0": 2.17, "-1": 6.1, "-2": 11.29, "-3": 15.55}, "formation_energy_with_fermi_level_in_mid_gap_eV": 2.17, "growth_for_these_energies": {"favours_the_defect": "most", "chemical_potentials_from_elements_at_0_K_eV": {"Cr": 0.0, "La": -2.28}, "in_equilibrium_with": ["the phases into which the crystal would decompose, in its place", "solid La₂O₃ from the Materials Project", "solid SrO from the Materials Project", "solid SrLaCrO₄ from our own calculations"]}, "unpaired_electrons": {"+3": 0, "+2": 1, "+1": 2, "0": 3, "-1": 4, "-3": 4}, "capture_of_a_carrier": {"charge_before": 1, "captures": "electron", "zero_phonon_line_eV": 2.89, "relaxation_energy_eV": 1.88, "mean_phonon_energy_meV": 48, "huang_rhys_factor": null, "classical_barrier_to_nonradiative_capture_eV": 0.14, "emission_peak_if_radiative_eV": 1.02, "emission_width_at_300_K_eV": 0.83}}, "structure": {"origin_choice": 2, "cell": {"a": 10.321}, "sites": [["Sr", "8a", 0.125, 0.125, 0.125], ["La", "16d", 0.5, 0.5, 0.5], ["O", "32e", 0.264, 0.264, 0.264]], "relaxed_in": "r²SCAN", "starting_structure": "a calculated one from the Materials Project"}, "ground_state": {"method": "r²SCAN", "program": "our DFT code", "energy_above_hull_meV_per_atom": 72, "magnetic_order": "none"}, "notes_on_the_results": {"notes": ["Charges from +3 to −3 were calculated, in a supercell of 56 atoms whose images lie 10.3 Å apart. There, at one mean-value k-point, away from Γ, VASP relaxed 45 defect structures with PBEsol, and then, with r²SCAN, the best at each charge that the defect held. A relaxation stops, often at its first step in the second functional, once it is predicted to gain under 4 meV more in the first or 8 meV in the second, and that gain is counted. One that runs out of steps may have up to 50 meV left. The size correction (after Kumagai and Oba) uses a static permittivity of 16.8.", "Aligned by the mean electrostatic potential, HSE06's valence-band top lies 0.67 eV below r²SCAN's, and its conduction-band bottom 0.19 eV above r²SCAN's, whose gap is 4.28 eV with the supercell's settings. Unless it is said below, a deep level stays put while those edges move, so its depth changes by that edge's shift.", "The formation energies and levels are from single points in our DFT code with r²SCAN, at the same k-point, on the structures that VASP relaxed: the perfect cell's and the defect's at charges of +3, +2, +1, 0, −1, −2 and −3. The elements' energies are our DFT code's too, as the chemical potentials are. The structures, the spins, the orbitals that decide which states count and the relaxation that follows a capture are VASP's. So are r²SCAN's own gap and band edges above.", "The level (−1/−3) takes more than one electron at once (negative U), and there the charge −2 lies 0.46 eV higher.", "At a charge of +3, it has 5 O at 1.69 to 1.81 Å, where La had 6 O at 2.44 Å (of which 1 O is now 3.53 Å away), and lies 0.5 Å off the site, and 5 O atoms have moved 0.6 to 0.7 Å off their sites. At a charge of +2, with one unpaired electron and 90% of the atoms' spin on one Cr, it has 4 O at 1.72 Å, where La had 6 O at 2.44 Å (of which 2 O are now 3.57 Å away), and lies 0.7 Å off the site, and 2 O atoms have moved 0.9 Å towards the defect's site. At a charge of +1, with two unpaired electrons and 97% of the atoms' spin on one Cr, it has 4 O at 1.80 Å, where La had 6 O at 2.44 Å (of which 2 O are now 3.55 Å away), and lies 0.7 Å off the site, and 4 O atoms have moved 0.6 to 0.8 Å off their sites. At a charge of 0, with three unpaired electrons and 99% of the atoms' spin on one Cr, it has 6 O at 2.14 Å, where La had 6 O at 2.44 Å. At a charge of −1, with four unpaired electrons and 97% of the atoms' spin on one Cr, it has 4 O at 2.13 Å, where La had 6 O at 2.44 Å (of which 2 O are now 2.99 Å away).", "These energies put the crystal 72 meV per atom above its competing phases of other formulas, so it is taken as level with them, which narrows the chemical potentials' range or fixes them.", "At a charge of +1 the defect can capture an electron from the conduction-band bottom, which frees 2.89 eV. The atoms then move, by 9.9 amu^½ Å in mass-weighted distance, and give 1.88 eV to phonons, so the emission peaks at 1.02 eV. Of that relaxation, 0.39 eV is the correction for the cell's size, mostly for the ions' polarisation beyond it. The motion and its forces are only those within the cell. By the forces that set off that motion, the phonons' mean energy is 48 meV, and so the Huang–Rhys factor is 39. That makes the band 0.71 eV wide at half its height in the cold, and 0.83 eV at 300 K. The two states' parabolas cross 0.14 eV up, which is the classical barrier to capture without light. Any error in HSE06's gap passes into these energies. Stiff modes rule the phonons' mean energy, and far softer ones the atoms' motion, so that Huang–Rhys factor can't be trusted. This isn't the light of a transition within Cr's own d or f shells, which wasn't calculated. In our tests in GaN, this method's emission peaks were 0.15 to 0.9 eV too low.", "At a charge of +1 and −1 at least one starting structure didn't settle, or rearranged the whole cell, and is left out. Where Cr has a partly filled d or f shell, its levels are less sure, since r²SCAN misplaces such a shell. Much of the conduction-band bottom lies on La, whose 4f levels r²SCAN misplaces, so the defect's levels are less sure than usual.", "O₂ is taken as no richer than at 1000 K and 1 bar, and all else is at 0 K. With the Fermi level less than 0.96 eV above the valence-band top its energy is below zero, so it would form until it had pushed the Fermi level back. No growth is in equilibrium with so unstable a crystal. Its own atoms' chemical potentials are on average 0.07 eV higher than those that are used, and one element's may be many times that, which would shift the formation energies, but not the levels.", "Its structure at a charge of −3 isn't described here, and may differ by bonds that are broken or made. Only the nearest neighbours are listed, so longer bonds may be left out. HSE06 often makes so wide a gap too narrow, by a few tenths of an eV or, in the widest, by over 2 eV, so levels may lie further from one edge or both than is given, and one just inside the true gap may be missed. The edges' error also passes into the formation energies of charged states, and of those with a shallow or localised carrier.", "The remaining notes are on the crystal's structure and ground state.", "Another structure of this formula, one from the Materials Project in space group Pnma, lies 30 meV per atom below the crystal."]}, "run_times": {"this_property": ["Our DFT code, r²SCAN single point (14 atoms, 4×4×4 k-mesh): 8 s on 4 vCPUs (AMD EPYC).", "Our DFT code, HSE06 single point with band energies (14 atoms, 3×3×3 k-mesh, bands at 2 k-points): 36 s on 16 vCPUs (AMD EPYC).", "Our DFT code, r²SCAN single point with band energies (14 atoms, 4×4×4 k-mesh, bands at 4 k-points): 10 s on 4 vCPUs (AMD EPYC).", "Our DFT code, r²SCAN DFPT Γ-point phonons, permittivity and Born charges with their ground state (14 atoms, 4×4×4 k-mesh, further k-points of its own for the field's response): 31 s on 16 vCPUs (AMD EPYC).", "pydefect, finite-size charge corrections, 41 runs: 2 to 3 s each on 4 vCPUs (AMD EPYC), summing to 1.7 min.", "Our DFT code, r²SCAN single point, 8 runs (56 atoms, 1 k-point): from 27 s to 73 s (spin-polarised, charged cell) on 4 vCPUs (Intel Xeon), summing to 7.4 min.", "Its runs, timed or not, include those on the perfect crystal, and any on an element, but not those behind its hull of competing phases."]}}